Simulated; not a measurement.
{"material": "amorphous Si₇₁Ca₂₉ oxide", "nominal_atomic_percent": {"Ca": 10.7, "O": 63.1, "Si": 26.2}, "how_its_cells_were_made": "The learned potential PET-MAD-S 1.6 cooled 6 melts of about 99 atoms (starting temperature 3900 to 4400 K) at 85 to 96 K/ps, with its pressure corrected to DFT's, to 45% of their starting temperature, and then to 300 K in a few ps. VASP, in r²SCAN+rVV10 without spin, then relaxed each glass's atoms and volume at 0 K. Springs kept the hot anions from pairing. So fast a quench leaves more disorder than a real glass has, and the composition may really crystallise or unmix.", "cell": "Number 1 of 6. One cell's values scatter about the glass's.", "atoms_in_the_cell": {"Ca": 11, "O": 63, "Si": 26}, "structure": {"method": "A learned potential's quench, last relaxed in r²SCAN+rVV10 by our DFT code.", "cubic_cell_side_angstrom": 11.161, "positions_angstrom": {"Ca": [[6.03, 0.31, 1.73], [8.48, 5.06, 9.5], [3.43, 5.17, 0.22], [0.61, 8.25, 1.35], [9.64, 9.96, 3.99], [2.73, 0.8, 0.1], [8.82, 5.5, 2.36], [4.8, 9.59, 9.83], [10.14, 1.44, 7.28], [5.64, 0.9, 5.97], [4.21, 3.54, 4.63]], "O": [[1.99, 10.5, 4.86], [3.24, 4.39, 2.48], [3.63, 2.84, 10.89], [1.75, 0.67, 7.18], [10.29, 8.25, 7.86], [6.24, 2.6, 0.64], [5.74, 2.82, 9.23], [2.15, 9.22, 7.27], [7.17, 3.73, 4.9], [9.02, 8.37, 5.54], [6.01, 1.79, 3.58], [7.34, 4.0, 7.61], [10.54, 1.01, 2.86], [5.14, 3.05, 6.66], [0.75, 10.38, 0.35], [1.6, 6.53, 0.24], [7.53, 7.05, 3.78], [8.51, 2.6, 2.89], [9.89, 2.98, 9.15], [1.25, 6.04, 3.18], [4.62, 9.58, 0.89], [0.45, 4.17, 10.88], [4.3, 10.58, 3.26], [8.14, 4.49, 0.48], [10.63, 6.35, 9.81], [7.93, 1.62, 6.42], [0.62, 1.52, 10.29], [6.6, 4.3, 2.54], [7.95, 9.4, 7.67], [8.48, 0.36, 1.43], [6.45, 8.15, 5.87], [1.46, 7.36, 5.52], [3.9, 7.18, 9.78], [8.17, 6.0, 6.07], [9.45, 3.72, 6.05], [3.5, 1.4, 5.2], [9.39, 8.97, 0.66], [5.04, 0.66, 10.8], [10.43, 5.93, 4.77], [1.98, 0.78, 2.68], [11.03, 8.25, 3.55], [7.29, 7.48, 1.37], [2.55, 9.16, 2.59], [7.36, 9.62, 3.04], [5.87, 7.89, 8.35], [9.59, 0.0, 10.27], [1.37, 6.88, 8.09], [5.16, 5.27, 8.26], [10.39, 6.23, 1.17], [10.3, 5.65, 7.47], [9.97, 2.42, 0.67], [5.59, 5.14, 0.12], [3.73, 7.09, 7.04], [0.81, 3.3, 2.84], [8.1, 7.19, 9.98], [2.19, 4.24, 4.9], [0.34, 10.54, 8.78], [5.17, 8.01, 2.95], [5.48, 10.27, 7.32], [10.01, 10.54, 6.31], [0.8, 1.6, 4.95], [7.32, 9.7, 10.93], [2.88, 10.71, 9.37]], "Si": [[10.77, 2.84, 10.46], [9.66, 5.33, 6.05], [2.1, 0.82, 5.62], [7.02, 3.01, 3.45], [8.72, 10.41, 0.22], [0.23, 5.78, 0.01], [6.4, 8.99, 7.29], [6.61, 4.21, 0.85], [5.71, 3.79, 7.94], [4.21, 9.15, 2.33], [7.75, 7.37, 5.35], [7.88, 3.2, 6.27], [8.0, 8.12, 0.04], [5.1, 2.27, 10.62], [2.22, 7.63, 6.93], [0.08, 11.11, 10.28], [1.87, 10.51, 8.18], [6.8, 8.16, 2.77], [0.5, 6.96, 4.27], [2.66, 10.62, 3.42], [0.78, 1.78, 3.33], [1.92, 4.53, 3.37], [4.61, 6.8, 8.43], [10.96, 6.86, 8.33], [9.38, 9.22, 6.94], [9.37, 1.67, 1.9]]}}, "density": {"method": "The volume that VASP's r²SCAN+rVV10 gave after the learned potential's quench.", "known_error": "It was 4% from the measured density (root mean square) in 45 oxide glasses and dense films.", "g_per_cm3": 2.6}, "thermal_conductivity": {"method": "Calculated by the harmonic theory of Allen and Feldman, in r²SCAN+rVV10 without spin, by our plane-wave PAW DFT code. That relaxed the cell's atoms again at its volume, to 0.003 eV/Å, and found its force constants by perturbation theory, at 500 eV and Γ. They were interpolated to 4×4×4 wavevectors, with the long-ranged forces of the Born charges. A mode's diffusivity sums its couplings to the others by the heat flux, and we gave that sum's delta function a Gaussian's standard deviation of 1.3 meV, which is four spacings of the lower half of the modes. The modes have Bose–Einstein statistics, and the structure is frozen at every temperature. Anharmonicity, the long free paths of sound waves, any electrons' heat and a film's interfaces are left out.", "known_error": "It usually reads low, and it failed its check on films. For about 55 bulk oxide glasses at room temperature, it gave a median 0.8 of the measured value, and 0.65 to 1.1 for eight in ten. About a quarter of those were measured as diffusivities, which we multiplied by our own heat capacities. For 19 oxide and nitride films the median was 0.8 too, but that range was 0.5 to 1.6, and it predicted the changes between one laboratory's films no better than assuming none. In–Zn and In–Ga–Zn oxides read 0.45 to 0.75, and no oxide of Hf or Zr could be checked. Other temperatures are nearly unchecked, and the cold values can be much lower still, as Si₃N₄'s was at 100 K.", "at_300_k_w_per_m_k": 0.754, "along_x_y_and_z_at_300_k_w_per_m_k": [0.734, 0.782, 0.745], "by_temperature_w_per_m_k": {"100 K": 0.418, "150 K": 0.555, "200 K": 0.645, "250 K": 0.707, "300 K": 0.754, "400 K": 0.818, "500 K": 0.859, "600 K": 0.886}}, "dielectric_response": {"method": "Perturbation theory in r²SCAN+rVV10 by our DFT code, on a shifted 2×2×2 mesh, with the ions' part from the harmonic modes at Γ. One soft mode can dominate that part in a cell.", "known_error": "These weren't themselves checked against measurements. In 356 oxide cells both constants were a median 2% above those of a method in VASP, whose static constant erred by about 25% against measured oxides. That one was 1.6 to 1.8 times too high for five of nine films with much La or Zr, and only 0.4 to 0.6 of the four highest measured constants, those of Nb₂O₅, SrTa₂O₆, LaLuO₃ and a bismuth borate.", "electronic_dielectric_constant": 2.49, "static_dielectric_constant": 6.98, "mean_born_charges_e": {"Ca": 2.37, "O": -1.68, "Si": 3.07}}, "run_times": ["r²SCAN+rVV10 relaxation, perturbation theory with a field and Allen–Feldman sums in our DFT code (100 atoms): 460 s on 16 vCPUs (AMD EPYC)."]}